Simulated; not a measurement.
{"material": "amorphous SiO₂/largely crystalline HfO₂ with an oxide layer of Yb", "family": "dipole layers between amorphous silica and largely crystalline hafnia", "design": {"dopant": "Yb", "codopant": null, "share": 50}, "added_cations_1e14_per_cm2": {"Yb": 7.26}, "method": "Learned potentials made this structure. NEP89 quenched the two films, and PET-MAD relaxed them, and then, with every mass set to 25 u, melted the middle of the stack at 5000 K, held it at 3200 K for 4.5 ps, cooled it to 1400 K in 9 ps and then to 100 K, and relaxed it. r²SCAN in VASP at 420 eV (PAW, Γ point, dipole correction) then relaxed it for up to 12 steps, towards 0.12 eV/Å. Atoms tagged 0 stayed where the potentials put them, and those tagged 2 moved as one body. A threshold shift is the vacuum step of a blank, which is the same stack with a layer of HfO₂, less this stack's. The learned potential is poor for open 4f shells, so it melted Lu in place of Yb, and only the DFT relaxation tells the two apart. There Yb is trivalent, with its 4f electrons held in the core, so their levels are left out of the gap. Our DFT code has no PAW file of Eu, Gd or Yb with 4f in the core, so VASP calculated these cells. The undoped ones are our DFT code's.", "check_against_measurements": "This method missed its check: for six elements, differences between mean shifts were 0.32 V off, where 0.25 was allowed and predicting no change gives 0.44. That supports a large change's direction, and not its size. The other quantities are unchecked. No measured shift was compared for Yb.", "limits": "There is no silicon channel, gate metal or fixed charge, and the layer was put at the interface by hand. The potentials have no explicit long-range electrostatics. PET-MAD's energies favour large dipoles more than r²SCAN's do, so it probably exaggerates differences between layers. The slab's free faces can set its gap. The melt's height is fixed by an assumed volume for each oxide, which the added thickness mostly repeats.", "note": "This is one small glass. Its step scatters from glass to glass by 0.6 to 1.2 V, depending on the layer, so only the mean of many is a prediction. A state's shares are of its weight inside VASP's PAW spheres, and another division would give other shares.", "zero_of_the_shifts": "The blank only adds HfO₂ to HfO₂, which should shift nothing, yet its vacuum step lies 0.26 ± 0.05 V from that of the stack with no layer, for an unknown cause. So the zero of these shifts is unsure by about that much, and those from the blank were mostly more negative than the measured ones.", "threshold_shift_of_all_cells_V": {"mean": -0.272, "standard_error": 0.088, "cells": 127, "mean_from_the_stack_with_no_layer": -0.004}, "r2SCAN": {"vacuum_step_hafnia_less_silica_eV": -1.613, "slab_gap_eV": 4.029, "highest_filled_state_shares": {"O": 0.88, "Si": 0.0, "Hf": 0.02, "Yb": 0.1}, "lowest_empty_state_shares": {"O": 0.15, "Si": 0.0, "Hf": 0.85, "Yb": 0.0}, "threshold_shift_V": 0.185, "largest_force_left_eV_per_angstrom": 0.114, "dopants": {"Yb": {"effective_coordination_number": 5.82, "oxygen_bond_angstrom": 2.231, "share_of_its_oxygens_on_Si": 0.56, "share_of_its_oxygens_on_Hf": 0.59}}, "Si_O_Si_bridges": 39, "oxygens_on_one_Si": 18, "O_O_bonds": 0}, "structure_from_the_learned_potentials": {"cell_angstrom": [10.5, 10.5, 29.0], "elements": "O Si Si Si O O O Si O O O Si Si O Si O Si Si Si O Si O O Si O O O Si Si O O O O O Si O O Si O O Si O O O O Si O O Si O O O O Si O Si O O O Si Si O O Si O O O O O O O O O O O O O O O Hf O O O Hf O O O Hf O O Hf O Hf O O O O Hf O O O Hf O O Hf O O Hf Hf Hf O O O Hf O Hf O O O O O Hf Hf Hf Hf O O O Hf Hf O O Hf O O O Hf Hf Hf O Hf O O O O Yb Yb O Yb O Yb O Yb O O O Yb O Yb O O O O Yb", "tags": "00111100000110111001000110100110001110100111110011010100111110001101111012212111111212121221211121122221122121122121221212122111122212221121222111111111111111111111", "positions_angstrom": [[3.377, 3.662, 5.819], [4.443, 4.417, 6.803], [7.284, 6.745, 8.904], [2.734, 1.339, 14.616], [5.493, 6.286, 12.261], [8.738, 2.724, 15.843], [4.053, 10.207, 8.268], [3.452, 9.07, 7.265], [10.32, 10.194, 5.633], [0.429, 7.787, 6.916], [9.6, 4.135, 7.13], [3.273, 9.803, 12.377], [4.756, 0.215, 9.656], [0.727, 4.237, 5.175], [6.055, 3.176, 17.001], [4.773, 1.843, 9.687], [1.678, 7.276, 11.311], [1.226, 7.245, 8.264], [0.24, 4.218, 8.249], [3.42, 4.872, 13.16], [5.361, 7.169, 6.747], [0.87, 9.965, 8.088], [9.397, 2.346, 5.142], [8.095, 8.513, 12.92], [0.772, 1.192, 9.952], [4.699, 8.564, 6.361], [7.338, 4.386, 12.442], [9.644, 3.925, 5.544], [10.428, 0.563, 8.763], [0.765, 6.36, 12.269], [9.01, 0.008, 9.386], [4.219, 6.012, 6.68], [7.773, 5.666, 7.775], [6.551, 6.678, 5.755], [0.938, 2.69, 10.519], [4.848, 5.924, 16.067], [10.38, 3.644, 9.688], [0.819, 9.331, 6.587], [10.178, 0.989, 14.598], [2.749, 7.837, 8.102], [1.814, 3.294, 6.022], [8.101, 8.106, 9.28], [2.319, 0.365, 13.306], [1.87, 9.171, 19.14], [4.302, 1.659, 14.691], [4.138, 5.486, 11.832], [6.019, 4.172, 6.41], [0.948, 5.666, 8.36], [7.822, 9.57, 9.972], [6.305, 10.156, 9.713], [9.992, 1.498, 7.509], [7.949, 9.429, 11.595], [1.41, 1.772, 5.612], [4.008, 3.273, 9.763], [2.364, 9.515, 6.137], [7.235, 5.285, 6.265], [3.09, 6.454, 11.046], [2.47, 3.136, 10.23], [0.976, 7.662, 9.868], [8.676, 1.289, 15.032], [7.013, 5.836, 11.853], [4.112, 3.984, 8.328], [5.928, 7.349, 8.275], [10.37, 1.303, 5.928], [7.148, 5.884, 10.248], [4.65, 4.276, 10.862], [1.483, 3.366, 7.62], [4.509, 9.521, 13.32], [3.807, 10.278, 10.911], [8.072, 6.916, 12.504], [2.001, 2.794, 14.551], [8.346, 4.826, 5.149], [2.152, 0.482, 15.881], [3.361, 5.39, 22.041], [10.359, 0.139, 22.038], [1.851, 3.837, 19.338], [6.859, 7.917, 21.85], [10.034, 5.289, 16.673], [3.105, 6.752, 18.077], [1.404, 6.38, 16.944], [5.043, 6.7, 20.195], [1.568, 1.403, 20.173], [0.204, 9.695, 16.658], [10.36, 3.916, 23.426], [8.006, 0.145, 15.976], [8.608, 2.622, 23.798], [9.331, 4.458, 19.31], [1.61, 1.252, 22.32], [1.016, 7.424, 15.349], [5.109, 7.874, 23.806], [3.361, 3.914, 23.423], [8.473, 7.688, 16.508], [5.112, 1.251, 22.32], [6.687, 6.77, 18.11], [7.174, 9.594, 18.617], [8.596, 1.881, 20.133], [3.358, 2.663, 21.837], [8.828, 9.462, 17.33], [5.008, 3.862, 19.82], [1.614, 5.062, 23.857], [3.36, 0.136, 22.034], [8.61, 6.508, 22.338], [1.609, 2.622, 23.791], [1.564, 6.864, 20.326], [7.844, 3.889, 14.286], [8.61, 10.318, 23.854], [10.361, 5.392, 22.045], [5.244, 0.047, 18.124], [10.359, 9.171, 23.433], [1.387, 0.302, 17.935], [7.54, 1.605, 13.911], [5.11, 2.621, 23.792], [10.352, 2.667, 21.839], [8.708, 5.88, 18.12], [5.11, 5.061, 23.856], [0.07, 8.24, 19.832], [10.351, 7.918, 21.851], [8.607, 7.875, 23.812], [4.461, 3.476, 17.294], [6.859, 2.665, 21.838], [8.575, 7.176, 19.992], [8.609, 1.255, 22.323], [6.762, 2.699, 19.732], [5.112, 6.503, 22.334], [6.861, 3.914, 23.426], [10.406, 7.139, 18.216], [5.316, 1.323, 20.131], [5.375, 9.573, 16.408], [3.35, 2.616, 19.641], [3.36, 9.17, 23.429], [6.862, 5.39, 22.042], [1.611, 10.317, 23.851], [0.022, 2.875, 19.68], [5.109, 10.317, 23.852], [1.607, 7.875, 23.804], [8.612, 5.063, 23.858], [6.638, 8.001, 19.721], [3.252, 7.837, 19.748], [6.86, 9.169, 23.432], [6.957, 4.153, 17.988], [1.61, 6.504, 22.334], [6.861, 0.137, 22.038], [3.358, 7.915, 21.849], [9.921, 9.929, 19.017], [7.582, 5.719, 15.02], [4.886, 5.459, 18.243], [5.864, 0.096, 14.526], [9.536, 8.627, 13.674], [6.334, 7.378, 15.784], [6.396, 1.76, 17.757], [0.738, 9.618, 14.575], [3.388, 0.994, 18.252], [1.233, 4.451, 13.084], [6.163, 3.42, 15.428], [6.963, 8.709, 14.058], [0.615, 2.849, 12.038], [9.549, 6.611, 14.702], [2.045, 4.73, 16.121], [3.95, 4.164, 15.194], [0.326, 2.031, 17.818], [2.109, 8.65, 12.159], [4.828, 9.115, 19.454], [9.902, 4.477, 14.185], [0.333, 3.282, 15.976]]}, "structure_after_r2SCAN": {"cell_angstrom": [10.5, 10.5, 29.0], "elements": "O Si Si Si O O O Si O O O Si Si O Si O Si Si Si O Si O O Si O O O Si Si O O O O O Si O O Si O O Si O O O O Si O O Si O O O O Si O Si O O O Si Si O O Si O O O O O O O O O O O O O O O Hf O O O Hf O O O Hf O O Hf O Hf O O O O Hf O O O Hf O O Hf O O Hf Hf Hf O O O Hf O Hf O O O O O Hf Hf Hf Hf O O O Hf Hf O O Hf O O O Hf Hf Hf O Hf O O O O Yb Yb O Yb O Yb O Yb O O O Yb O Yb O O O O Yb", "tags": "00111100000110111001000110100110001110100111110011010100111110001101111012212111111212121221211121122221122121122121221212122111122212221121222111111111111111111111", "positions_angstrom": [[3.377, 3.662, 5.819], [4.443, 4.417, 6.803], [7.306, 6.769, 8.876], [2.864, 1.357, 14.512], [5.578, 6.326, 12.207], [8.892, 2.706, 15.695], [4.053, 10.207, 8.268], [3.452, 9.07, 7.265], [10.32, 10.194, 5.633], [0.429, 7.787, 6.916], [9.6, 4.135, 7.13], [3.362, 9.791, 12.338], [4.789, 0.225, 9.62], [0.727, 4.237, 5.175], [6.172, 3.199, 16.873], [4.755, 1.849, 9.692], [1.718, 7.289, 11.316], [1.226, 7.245, 8.264], [0.24, 4.218, 8.249], [3.525, 4.888, 13.099], [5.361, 7.169, 6.747], [0.87, 9.965, 8.088], [9.397, 2.346, 5.142], [8.193, 8.516, 12.847], [0.828, 1.193, 9.912], [4.699, 8.564, 6.361], [7.41, 4.391, 12.389], [9.644, 3.925, 5.544], [10.428, 0.563, 8.763], [0.826, 6.379, 12.308], [9.026, 0.037, 9.393], [4.219, 6.012, 6.68], [7.773, 5.666, 7.775], [6.551, 6.678, 5.755], [0.944, 2.676, 10.512], [5.009, 5.915, 15.949], [10.387, 3.63, 9.682], [0.819, 9.331, 6.587], [10.286, 0.946, 14.408], [2.749, 7.837, 8.102], [1.814, 3.294, 6.022], [8.127, 8.141, 9.192], [2.436, 0.418, 13.189], [2.006, 9.22, 18.948], [4.434, 1.683, 14.589], [4.222, 5.525, 11.781], [6.019, 4.172, 6.41], [0.948, 5.666, 8.36], [7.837, 9.585, 9.917], [6.34, 10.194, 9.648], [9.992, 1.498, 7.509], [7.962, 9.414, 11.53], [1.41, 1.772, 5.612], [4.015, 3.29, 9.767], [2.364, 9.515, 6.137], [7.235, 5.285, 6.265], [3.135, 6.478, 11.028], [2.48, 3.196, 10.295], [0.992, 7.656, 9.882], [8.802, 1.282, 14.858], [7.098, 5.849, 11.818], [4.112, 3.984, 8.328], [5.928, 7.349, 8.275], [10.37, 1.303, 5.928], [7.213, 5.918, 10.221], [4.714, 4.308, 10.816], [1.483, 3.366, 7.62], [4.573, 9.51, 13.312], [3.894, 10.217, 10.874], [8.181, 6.91, 12.456], [2.124, 2.808, 14.451], [8.346, 4.826, 5.149], [2.273, 0.494, 15.762], [3.484, 5.506, 21.855], [10.483, 0.255, 21.852], [1.974, 3.888, 19.152], [6.982, 8.033, 21.664], [10.196, 5.334, 16.536], [3.239, 6.781, 17.93], [1.54, 6.42, 16.805], [5.167, 6.77, 20.025], [1.698, 1.486, 20.018], [0.305, 9.747, 16.504], [10.484, 4.032, 23.24], [8.102, 0.156, 15.809], [8.732, 2.738, 23.612], [9.472, 4.51, 19.113], [1.733, 1.368, 22.134], [1.142, 7.48, 15.241], [5.232, 7.99, 23.62], [3.484, 4.03, 23.237], [8.625, 7.731, 16.382], [5.235, 1.367, 22.134], [6.82, 6.816, 17.95], [7.314, 9.644, 18.48], [8.715, 1.954, 19.986], [3.482, 2.779, 21.651], [8.944, 9.512, 17.173], [5.135, 3.913, 19.686], [1.737, 5.178, 23.671], [3.483, 0.252, 21.848], [8.733, 6.624, 22.151], [1.732, 2.738, 23.605], [1.696, 6.954, 20.162], [7.989, 3.898, 14.201], [8.734, 10.435, 23.668], [10.484, 5.508, 21.859], [5.357, 0.102, 17.998], [10.482, 9.287, 23.247], [1.486, 0.34, 17.778], [7.645, 1.628, 13.767], [5.233, 2.737, 23.606], [10.476, 2.783, 21.653], [8.862, 5.961, 17.952], [5.234, 5.177, 23.67], [0.209, 8.305, 19.654], [10.474, 8.034, 21.665], [8.731, 7.992, 23.626], [4.575, 3.497, 17.188], [6.982, 2.781, 21.652], [8.706, 7.235, 19.822], [8.733, 1.371, 22.137], [6.893, 2.77, 19.568], [5.236, 6.619, 22.148], [6.985, 4.03, 23.239], [10.558, 7.177, 18.072], [5.441, 1.394, 19.968], [5.495, 9.616, 16.308], [3.483, 2.678, 19.448], [3.483, 9.286, 23.243], [6.985, 5.506, 21.856], [1.734, 10.433, 23.665], [0.153, 2.941, 19.511], [5.232, 10.433, 23.666], [1.731, 7.991, 23.618], [8.735, 5.179, 23.672], [6.767, 8.06, 19.542], [3.382, 7.901, 19.568], [6.984, 9.285, 23.246], [7.068, 4.184, 17.856], [1.734, 6.62, 22.148], [6.984, 0.253, 21.852], [3.481, 8.031, 21.663], [10.068, 9.993, 18.855], [7.764, 5.722, 14.95], [5.037, 5.505, 18.117], [5.989, 0.11, 14.434], [9.647, 8.645, 13.559], [6.489, 7.362, 15.664], [6.522, 1.784, 17.613], [0.882, 9.62, 14.43], [3.507, 1.033, 18.113], [1.359, 4.402, 12.976], [6.29, 3.449, 15.303], [7.058, 8.716, 13.974], [0.575, 2.806, 12.023], [9.733, 6.61, 14.523], [2.171, 4.793, 15.945], [4.071, 4.174, 15.092], [0.446, 2.074, 17.673], [2.163, 8.661, 12.162], [4.962, 9.16, 19.298], [10.031, 4.471, 14.076], [0.463, 3.331, 15.872]]}, "run_times": ["melt and quench of 2 cells with the learned potential PET-MAD, 64 runs (164 atoms): 2,050 to 5,884 s each on 4 vCPUs (AMD EPYC, Intel Xeon).", "r²SCAN relaxation in VASP, 128 runs (164 atoms): 921 to 14,231 s each on 16 vCPUs (AMD EPYC, Intel Xeon).", "HSE06 single point in VASP, 4 runs (164 atoms): 1,206 to 1,840 s each on 16 vCPUs (AMD EPYC)."]}